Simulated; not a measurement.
{"formula": "GdRh2", "space_group": "Fd-3m", "property": "relaxed structure and ground state", "method": {"name": "LAK", "program": "VASP 6.6.1", "in_general": "The crystal is relaxed with density functional theory in VASP, a plane-wave PAW code, using LAK, a meta-GGA functional, with spin. DFT starts from a learned potential's guess (PET-MAD or PET-OMat) where that lies near the starting structure, and from the starting structure too where the guess goes far. A few collinear magnetic orders are tried wherever a moment survives, and the relaxation keeps the starting symmetry unless such an order lowers it. All this is at 0 K, for perfectly ordered crystals, without zero-point energy, spin–orbit coupling, a Hubbard U or long-range dispersion forces. VASP gives the energies, forces and stresses, and our own optimiser moves the atoms and the cell, with the stress corrected for the finite cutoff."}, "values": {"volume_Å3_per_atom": 18.74, "density_g_per_cm3": 10.72, "formation_energy_eV_per_atom": -0.679, "band_gap_eV": 0.0, "magnetic_order": "ferromagnetic", "net_spin_moment_μB_per_formula_unit": 6.97, "largest_atomic_spin_moment_μB": 7.16}, "structure": {"origin_choice": 2, "cell": {"a": 7.662}, "sites": [["Gd", "8a", 0.125, 0.125, 0.125], ["Rh", "16d", 0.5, 0.5, 0.5]], "relaxed_in": "LAK", "starting_structure": "a calculated one from the Materials Project", "before_relaxation": {"space_group": "Fd-3m", "origin_choice": 2, "cell": {"a": 7.531}, "sites": [["Gd", "8a", 0.125, 0.125, 0.125], ["Rh", "16d", 0.5, 0.5, 0.5]]}}, "notes_on_the_results": {"notes": ["Relaxed GdRh₂: space group Fd-3m, 6 atoms in the primitive cell, 18.74 Å³ per atom, 10.72 g/cm³", "Neighbours: Gd has 12 Rh at 3.18 Å and 4 Gd at 3.32 Å. Rh has 6 Rh at 2.71 Å and 6 Gd at 3.18 Å [icosahedron].", "Formation energy: −0.679 eV per atom, from ferromagnetic hcp Gd (space group P6_3/mmc) and fcc Rh (space group Fm-3m).", "Magnetism: ferromagnetic, with a net moment of 6.97 μB per formula unit (μ₀M = 1.445 T). The moments within atomic spheres, whose radii are about 0.4 of each atom's shortest bond and so grow with it, are Gd 7.16, Rh −0.24 μB.", "This is the lowest state found from six collinear starts. On the structure relaxed from parallel spins, rougher runs with fewer k-points give the states these energies in meV per Gd, by the share of Gd–Gd pairs that are opposed: parallel, 0; 1/4 at 3.32 Å and 7/12 at 6.35 Å, +19.4; 3/4 at 3.32 Å and 1/4 at 6.35 Å, +24; 1/4 at 3.32 Å and 3/4 at 6.35 Å, +25; all at 3.32 Å and all at 6.35 Å, +33. With the full k-points, and relaxed only where that promised a gain, the best other state of short period lies 22 meV per Gd higher. An order that turns over less often, as with two layers up and two down, or unevenly, as with one spin in four, lies closer to parallel spins, at +19.4 meV per Gd in the rougher runs, but isn't counted as the best other state. The list leaves out further states, from +27 up.", "Band gap (LAK): none, so it is a metal. The density of states at the Fermi level, averaged over about 0.1 eV, is 0.53 per eV per atom. Its spin polarisation is 9%, in favour of the majority spin."]}, "run_times": {"this_calculation": ["VASP, LAK single point, 8 runs (spin-polarised): from 3.9 min (6 atoms, 6×6×6 k-mesh, light settings) to 20 min (12 atoms, 108 k-points, light settings) on 4 vCPUs (AMD EPYC), summing to 79 min.", "VASP, LAK single point, 3 runs (spin-polarised): from 7.7 min (12 atoms, 108 k-points, light settings) to 41 min (24 atoms, 64 k-points, light settings) on 16 vCPUs (AMD EPYC), summing to 62 min.", "The learned potential PET-OMat, finite-difference Hessian to precondition DFT's relaxation (6 atoms): 13 s on 4 vCPUs (AMD EPYC).", "VASP, LAK relaxation (6 atoms, 6×6×6 k-mesh, spin-polarised, 4 steps): 22 min on 16 vCPUs (AMD EPYC).", "VASP, LAK single point with band energies (6 atoms, 8×8×8 k-mesh, bands at 45 k-points, spin-polarised): 4.4 min on 16 vCPUs (Intel Xeon).", "Together these used 29 vCPU-hours."]}}